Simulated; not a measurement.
{"formula": "TiFeGe", "space_group": "P-62m", "property": "orbital make-up of the electronic states", "method": {"name": "r²SCAN, with Löwdin's projections of the states", "program": "our DFT code", "known_error": "In our tests on 61 crystals, our DFT code and VASP agreed within 0.05 eV on a centre and 1 point on a share nine times in ten, but another choice of orbitals often changes a share by 10 to 60% of itself, and typically moves a centre by 0.1 eV, or by 0.3 for an early metal's d and 0.7 for a metal's p."}, "notes": ["Our DFT code projects the states on free atoms' orbitals, made orthogonal by Löwdin's method, and our own script averages over energy, so counts and shares are approximate.", "A shell's centre is the mean energy of the middle 80% of its filled states, over all its element's atoms, and its marks are the means around their 10% and 90% points. Its count includes its share of the bonds, so a formally empty shell has one too.", "Energies are from the Fermi level, and states are counted down to −12 eV, or −17 for Ti 3d, Ge 4s and Ge 4p. A shell may have gaps between its marks, so its centre is a mean and needn't be a level. Weight in a distant band can pull a mark far out, and the centre too.", "Densities of states are of both spins, and are converged to about 5%, except beside narrow peaks and in dips. Those at the Fermi level are averaged over about 0.1 eV, so beside a steep edge they take in its tail.", "The rest of the states lies in shells that aren't named, such as most elements' outer s, or in no orbital, as between the atoms. Most metals' empty p shells aren't projected on, so their neighbours' counts and shares take in part of that weight.", "The remaining notes are on the crystal's structure and ground state.", "r²SCAN puts the magnetic metals Cr, Fe and Co too low in energy beside many of their compounds, so one that has been made can seem unstable, most of all where that element is among its competing phases.", "A non-collinear magnetic order, of which none was calculated, may be lower.", "r²SCAN can give a metal moments that are too large, or that the real one lacks, and can choose the wrong order."], "caution": "The crystal's structure or ground state is in some doubt; see the notes after the results.", "values": {"filled_shells": {"Ti 3d": {"electrons_per_atom": 3.0, "centre_eV": -1.9, "lower_mark_eV": -5.2, "upper_mark_eV": -0.4}, "Fe 3d": {"electrons_per_atom": 6.8, "centre_eV": -2.34, "lower_mark_eV": -4.2, "upper_mark_eV": -0.6}, "Ge 4s": {"electrons_per_atom": 1.4, "centre_eV": -9.59, "lower_mark_eV": -10.8, "upper_mark_eV": -6.2}, "Ge 4p": {"electrons_per_atom": 3.3, "centre_eV": -3.58, "lower_mark_eV": -5.6, "upper_mark_eV": -1.5}}, "states_at_the_fermi_level_per_eV_per_atom": 0.51, "mean_states_per_eV_per_atom_in_ranges_from_the_fermi_level": {"−1.5 to 0 eV": 0.84, "−0.3 to 0 eV": 0.54, "0 to 0.3 eV": 0.45, "0 to 1.5 eV": 0.69}, "shares_at_the_fermi_level_percent": {"Ti 3d": 46, "Fe 3d": 38, "Ge 4p": 10, "the rest": 5}, "states_at_the_fermi_level_per_eV_per_atom_of_its_element": {"Ti 3d": 0.71, "Fe 3d": 0.59, "Ge 4s": 0.007, "Ge 4p": 0.15}}, "structure": {"cell": {"a": 6.541, "c": 3.421}, "sites": [["Ti", "3f", 0.4077, 0, 0], ["Fe", "3g", 0.7438, 0, 0.5], ["Ge", "1a", 0, 0, 0], ["Ge", "2d", "1/3", "2/3", 0.5]], "relaxed_in": "r²SCAN", "starting_structure": "a calculated one from the Alexandria database"}, "ground_state": {"method": "r²SCAN", "program": "our DFT code", "energy_above_hull_meV_per_atom": 17, "magnetic_order": "antiferromagnetic"}, "notes_on_the_results": {"notes": ["Within 1.5 eV of the Fermi level the density of states, per eV and atom and averaged over about 0.1 eV, is highest (1.39) at the upper end of that range. Within 1.5 eV of the Fermi level it is lowest (0.43) at +0.25 eV.", "The remaining notes are on the crystal's structure and ground state.", "The crystal lies 17 meV per atom above another structure of this formula, one from our own calculations in space group Pnma.", "In its magnetic order, a distortion strains the crystal by up to 0.5% and shifts atoms by up to 0.01 Å, which is averaged out in the structure that is given."]}, "run_times": {"this_property": ["Our DFT code, r²SCAN single point with density of states (18 atoms, 180 k-points, 1,140-point k-mesh for the density of states, spin-polarised): 4.8 min on 16 vCPUs (Intel Xeon)."]}}